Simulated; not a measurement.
{"formula": "Ba3Rh2MoO9", "space_group": "P6_3/mmc", "property": "band gap under pressure", "method": {"name": "r²SCAN, from cells of slightly less and more volume with the shape and atoms relaxed, at 0 K", "program": "dft", "known_error": "In our tests of r²SCAN on nine mostly stiff crystals without moments, the gap's dE/d ln V was on average 1.0 eV from the measured one and its dE/dP 7 meV per GPa, though a soft crystal's error per GPa can be many times that."}, "notes": ["The remaining notes are on the crystal's structure and ground state.", "In our tests on compounds of Rh, Ir, Pd, Pt or Au with oxygen or a halogen, the gap in r²SCAN was typically 30 to 50% narrower than HSE06's, which may itself be too wide."], "caution": "Some of these results are doubtful; see the notes after them.", "structure": {"cell": {"a": 5.721, "c": 14.302}, "sites": [["Ba", "2b", 0, 0, 0.25], ["Ba", "4f", "1/3", "2/3", 0.0971], ["Rh", "4f", "1/3", "2/3", 0.6561], ["Mo", "2a", 0, 0, 0], ["O", "6h", 0.515, 0.03, 0.25], ["O", "12k", 0.1592, 0.3184, 0.5768]], "relaxed_in": "r²SCAN", "starting_structure": "a guess, made by putting other elements into another crystal's structure, and relaxing or resizing it with learned potentials"}, "values": {"gap_slope_with_pressure_meV_per_GPa": 3.3, "gap_slope_with_log_volume_eV": -0.48, "least_direct_gap_slope_with_log_volume_eV": -0.48, "hydrostatic_bulk_modulus_GPa": 144}, "ground_state": {"method": "r²SCAN", "program": "dft", "energy_above_hull_meV_per_atom": 0, "band_gap_eV": 1.46, "magnetic_order": "none"}, "notes_on_the_results": {"notes": ["With 2% less and more volume (steps of 0.02 in ln V), and the shape and atoms relaxed, the pressure changes by +3.04 and −2.73 GPa, which is a bulk modulus of 144 GPa. Each 1% of volume changes a by 0.35% and c by 0.30%.", "The r²SCAN gap changes by +9 meV when squeezed and by −10 meV when stretched, so dE/d ln V is −0.48 eV and dE/dP is 3.3 meV per GPa.", "The gap stays direct, so the least direct gap has nearly the same slope.", "A slope of under 1 eV in the volume is within the method's error, so even its sign is unsure."]}, "run_times": {"this_property": ["r²SCAN relaxation in a fixed cell, 5 runs (30 atoms, 147 k-points): from 7 s (1 step) to 26 s (5 steps) on 16 vCPUs (AMD EPYC), summing to 87 s.", "r²SCAN single point with band energies, 3 runs (30 atoms, 32 k-points, bands at 22 k-points): 9 s each on 16 vCPUs (AMD EPYC), summing to 27 s.", "Together these used 30 vCPU-minutes."]}}